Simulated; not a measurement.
{"formula": "InGaAs2", "space_group": "I-42d", "property": "electronic permittivity and Born charges", "method": {"name": "HSE06 perturbation theory, with the ions held, on the structure from r²SCAN+rVV10", "program": "dft", "known_error": "In our tests of HSE06 on 19 crystals without moments, the electronic permittivity was typically 2% from the measured one, and at worst 35% too low."}, "notes": ["The structure's stability wasn't tested in HSE06."], "caution": "Some of these results are doubtful; see the notes after them.", "structure": {"cell": {"a": 5.875, "c": 11.656}, "sites": [["In", "4a", 0, 0, 0], ["Ga", "4b", 0, 0, 0.5], ["As", "8d", 0.2757, 0.25, 0.125]], "relaxed_in": "r²SCAN+rVV10", "starting_structure": "a calculated one from the Alexandria database"}, "values": {"electronic_permittivity": null, "refractive_index": null, "principal_refractive_indices": null, "birefringence": null, "reflectance_below_the_gap": null, "electronic_polarisability_Å3_per_formula_unit": null, "electronic_permittivity_tensor": null, "born_charges_e": null}, "ground_state": {"method": "r²SCAN+rVV10", "program": "dft", "energy_above_hull_meV_per_atom": 8, "magnetic_order": "none"}, "notes_on_the_results": {"notes": ["The numbers that follow are only as calculated, and are too unsure to count as results. The response to a field didn't converge with the k-points of our usual mesh, and no finer one was run.", "Electronic permittivity ε∞, with the ions held: 10.46 in the plane of a and b and 10.38 along c, with a mean of 10.43. Well below the gap and above the vibrations, the mean gives a refractive index of 3.230, and the birefringence is 0.012, with the lower index for a field along c.", "Born charges in e, as means over directions: In +2.50, Ga +2.29, As −2.40.", "Where the gap without exact exchange is narrow or closed, as it is here, HSE06's electronic permittivity can be far off.", "The remaining notes are on the crystal's structure and ground state.", "Only estimates put some other structures of this formula higher, so one may still be lower. They rest partly on a stored DFT result in the DFT code's r²SCAN, shifted by a fit to the scale of the DFT code's r²SCAN+rVV10, and partly on a structure that a learned potential relaxed, and DFT didn't.", "At its size, the gap in r²SCAN+rVV10 is typically 20 to 40% too narrow, by our tests, and can be under half the real one."]}, "run_times": {"this_property": ["HSE06 single point (8 atoms, 36 k-points): 81 s on 16 vCPUs (AMD EPYC).", "HSE06 DFPT permittivity and Born charges with their ground state (8 atoms, 36 k-points): 8.8 min on 16 vCPUs (AMD EPYC).", "Together these used 2.7 vCPU-hours."]}}